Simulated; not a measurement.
{"formula": "Hg2SnSiP4", "space_group": "I-4", "property": "Pockels effect", "method": {"name": "r²SCAN perturbation theory for χ⁽²⁾, the Raman tensors, the Born charges and the vibrations at Γ, in a clamped cell at 0 K and at low optical frequency", "program": "The DFT code, with our own scripts for combining those by Veithen, Gonze and Ghosez's formula", "known_error": "In our tests on three crystals whose gaps in r²SCAN are under 1.5 eV, CdSe's r was 0.9 times the measured one, GaAs's 1.4 times, and CuCl's had the wrong sign."}, "notes": ["r is in Voigt's notation, with x, y and z along a, b and c. Symmetry gives the entries that aren't listed, and all change sign in the inverted crystal.", "Each largest value is over all polarisations of the light and directions of the field. The field's sense, which isn't given, is the one that makes r positive, and its parts' signs follow that.", "A field E changes the refractive index n by −n³rE/2.", "The tests that give the known error had no compound of Hg.", "The values leave out spin–orbit coupling."], "caution": "The crystal's structure or ground state is in some doubt; see the notes after the results.", "values": {"largest_r_pm_per_V": 5.98, "largest_n3r_pm_per_V": 287, "largest_n3r_over_the_permittivity_along_the_field_pm_per_V": 16.0, "of_the_largest_r": {"light_polarised": "at θ = 58° from z and φ = −41° from x", "field": "at θ = 49° from z and φ = −38° from x", "electrons_part_pm_per_V": 5.29, "ions_part_pm_per_V": 0.69, "clamped_permittivity_along_the_field": 18.0, "vibrations_that_give_most": [{"frequency_cm-1": 60, "part_pm_per_V": 0.51, "kinetic_energy": "39% on Hg, 38% on Sn and 15% on P"}, {"frequency_cm-1": 177, "part_pm_per_V": 0.42, "kinetic_energy": "45% on P, 26% on Si, 17% on Sn and 12% on Hg"}, {"frequency_cm-1": 324, "part_pm_per_V": -0.18, "kinetic_energy": "81% on P and 14% on Sn"}]}, "r_pm_per_V": {"r63": -5.43, "r41": -4.91, "r51": 0.96, "r13": 0.68}, "electrons_parts_pm_per_V": {"r63": -4.45, "r41": -4.54, "r51": 0.97, "r13": 0.95}, "ions_parts_pm_per_V": {"r63": -0.98, "r41": -0.38, "r51": -0.02, "r13": -0.27}, "refractive_indices_for_light_polarised": {"across c": 3.646, "along c": 3.609}}, "structure": {"cell": {"a": 5.782, "c": 11.119}, "sites": [["Hg", "2a", 0, 0, 0], ["Hg", "2c", 0, 0.5, 0.25], ["Sn", "2b", 0, 0, 0.5], ["Si", "2d", 0, 0.5, 0.75], ["P", "8g", 0.225, 0.2711, 0.6338]], "relaxed_in": "r²SCAN", "starting_structure": "a calculated one from the Open Quantum Materials Database"}, "ground_state": {"method": "r²SCAN", "program": "dft", "energy_above_hull_meV_per_atom": 16, "magnetic_order": "none"}, "notes_on_the_results": {"notes": ["The electrons' response keeps r²SCAN's own gap, which is about 0.8 eV on its k-mesh, though a mesh can miss the band edges. The cell is clamped, as above its acoustic resonances, so the part that a piezoelectric strain adds is left out.", "The product n³r is largest for about the same light and field as r.", "The ratio of n³r to the clamped permittivity along the field is largest for about the same light and field as r.", "The remaining notes are on the crystal's structure and ground state.", "Without spin–orbit coupling, a narrow gap in r²SCAN of a compound of Sb, Te, Hg or Tl can be too wide as well as too narrow."]}, "run_times": {"this_property": ["r²SCAN DFPT Raman tensors and χ⁽²⁾ with their ground state (8 atoms, 4×4×4 k-mesh, 9×9×9 k-mesh for the density and further k-points of its own for the field's response): 17 min on 16 vCPUs (AMD EPYC).", "r²SCAN DFPT Γ-point phonons, permittivity and Born charges with their ground state (8 atoms, 200 k-points, further k-points of its own for the field's response): 6.2 min on 4 vCPUs (Intel Xeon 6975P-C).", "Together these used 5.0 vCPU-hours."]}}